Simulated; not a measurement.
{"formula": "BaCo2Sn2", "space_group": "C2/c", "property": "electric field gradients and quadrupole couplings", "method": {"name": "r²SCAN", "program": "dft", "known_error": "In our tests on 74 crystals, none a known magnet or with a U, 83 quadrupole couplings lay typically 10% from the measured ones, but small ones can be far off, and in four salts with nearly degenerate d orbitals Fe's Mössbauer splittings were mostly 1.6 to 3 times too large."}, "notes": ["The gradients are for atoms at rest. Vzz is the tensor's principal value of largest size. A coupling is the size of eQVzz/h, for the isotope's tabulated quadrupole moment Q (Stone, IAEA, INDC(NDS)-0833, 2021).", "Spin–orbit coupling is left out, which can move the gradients at and beside Sn. In our tests it moved some heavy elements' by next to nothing, and Bi's in Bi₂Se₃ by over half.", "The gradients are those of the magnetic state, whose order, uneven filling of the orbitals or slight distortion can give a site a gradient or an asymmetry that the structure's symmetry forbids. Where it makes a site's atoms differ, the largest is given. An NQR line leaves out the hyperfine field of that order, which would split it.", "The remaining notes are on the crystal's structure and ground state.", "r²SCAN puts the magnetic metals Cr, Fe and Co too low in energy beside many of their compounds, so one that has been made can seem unstable, most of all where that element is among its competing phases.", "r²SCAN can give a metal moments that are too large, or that the real one lacks, and can choose the wrong order."], "caution": "Some of these results are doubtful; see the notes after them.", "values": {"sites": {"Ba": {"Vzz_1e21_V_per_m2": -4.7, "asymmetry": 0.88, "isotope": "137Ba", "quadrupole_coupling_size_MHz": 26.8, "highest_NQR_line_MHz": 15.0}, "Co": {"Vzz_1e21_V_per_m2": 2.97, "asymmetry": 0.7, "Vzz_axis": "at 70° to its shortest bond (to Sn)", "isotope": "59Co", "quadrupole_coupling_size_MHz": 30.1, "highest_NQR_line_MHz": 6.12}, "Sn": {"Vzz_1e21_V_per_m2": 18.2, "asymmetry": 0.71}}}, "structure": {"cell": {"a": 11.275, "b": 6.467, "c": 8.604, "beta": 128.91}, "sites": [["Ba", "4e", 0, 0.1293, 0.25], ["Co", "8f", 0.0985, 0.3863, 0.9757], ["Sn", "8f", 0.191, 0.368, 0.7649]], "relaxed_in": "r²SCAN", "starting_structure": "a guess, made by putting other elements into a known structure and scaling its cell"}, "ground_state": {"method": "r²SCAN", "program": "dft", "energy_above_hull_meV_per_atom": 280, "magnetic_order": "antiferromagnetic"}, "notes_on_the_results": {"notes": ["By Löwdin's projections, Co's d orbitals hold 7.80 electrons, and dxy + dx²−y² − (dxz + dyz)/2 − dz² is +0.10, with z along the axis of Vzz. These counts move charge from anions to cations, so they compare only between sites with like neighbours, and to about 0.03 electron. A positive imbalance makes Vzz more positive, but uneven p orbitals, which aren't counted, often outweigh it.", "At Ba and Sn, a coarser mesh of k-points may change the gradient by up to a quarter, or by 0.04 × 10²¹ V/m² where it is small.", "Where the asymmetry is near 1, Vzz's sign and axis say little.", "The remaining notes are on the crystal's structure and ground state.", "The crystal's relaxation began in space group P2_1/c with 20 atoms in the primitive cell, and ended within 0.03 Å of the higher symmetry of space group C2/c.", "Started from a learned potential's guess instead, DFT relaxes the crystal into another form, with space group C2/c and 23.38 Å³ per atom, which is 8 meV per atom lower, and which the energy above the hull doesn't count."]}, "run_times": {"this_property": ["r²SCAN single point with electric field gradients, 2 runs (20 atoms, spin-polarised): 7.9 min (200 k-points) and 22 min (392 k-points) on 16 vCPUs (Intel Xeon).", "r²SCAN single point (20 atoms, 200 k-points, spin-polarised): 11 min on 16 vCPUs (Intel Xeon).", "Together these used 11 vCPU-hours."]}}